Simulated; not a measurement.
{"formula": "YBi2PuO8", "space_group": "C2/m", "property": "effective masses", "method": {"name": "r²SCAN without spin–orbit coupling or phonons, as the bare bands' conductivity masses, averaged over each edge's carriers at 300 K", "program": "The DFT code and BoltzTraP2 26.3.1", "known_error": "We have no test on magnets or on bands as narrow as its electrons', whose masses depend strongly on the functional, and whose real carriers often hop as small polarons."}, "notes": ["A carrier's mass is the harmonic mean over directions.", "The distance to the next band is the least at one k-point, among the states within 0.1 eV of the edge.", "The moments are held in their order, which a real crystal may have lost at 300 K. Another order, even of nearly the same energy, can halve or double a heavy mass.", "Values are capped at 50 mₑ. A heavier mass is only rough, and the interpolation's noise can make it far too light.", "In reality an actinide's 5f bands are much changed by spin–orbit coupling and by correlation, which are left out, so the figures for any edge that is made of them are only a rough guide.", "The remaining notes are on the crystal's structure and ground state.", "A partly filled 5f shell has several states in r²SCAN, and a calculation can end in one that is up to 0.1 eV per atom above the lowest, with another gap and another ranking of the magnetic orders.", "r²SCAN puts the filled 5f levels of plutonium too high and the empty ones too low, so the real gap may be much wider than r²SCAN's, as it was by 1.5 to 2 eV in our tests of three dioxides.", "With spin–orbit coupling a gap in r²SCAN is usually too narrow, so it needn't be nearer the real one than the gap without.", "r²SCAN can choose the wrong magnetic order, or give one to a crystal that really has none."], "caution": "Some of these results are doubtful; see the notes after them.", "structure": {"cell": {"a": 7.538, "b": 7.407, "c": 6.988, "beta": 92.04}, "sites": [["Y", "2a", 0, 0, 0], ["Bi", "4i", 0.4745, 0, 0.7632], ["Pu", "2c", 0, 0, 0.5], ["O", "4g", 0, 0.3093, 0], ["O", "4h", 0, 0.2511, 0.5], ["O", "4i", 0.1628, 0, 0.2882], ["O", "4i", 0.1916, 0, 0.7565]], "relaxed_in": "r²SCAN", "starting_structure": "a calculated one from the Alexandria database"}, "values": {"electron_mass_mₑ": 36, "electron_masses_by_direction_mₑ": {"at 17° from the normal to the bc plane": 29, "along b": 32, "at 17° from c": "over 50"}, "electron_density_of_states_mass_mₑ": 16, "effective_density_of_conduction_states_at_300_K_per_cm3": 1.6e+21, "distance_to_the_next_conduction_band_of_its_spin_eV": 0.0, "hole_mass_mₑ": 2.0, "hole_masses_by_direction_mₑ": {"at 14° from c": 1.2, "at 14° from the normal to the bc plane": 2.5, "along b": 4.7}, "hole_density_of_states_mass_mₑ": 3.3, "effective_density_of_valence_states_at_300_K_per_cm3": 1.5e+20, "distance_to_the_next_valence_band_of_its_spin_eV": 0.22}, "ground_state": {"method": "r²SCAN", "program": "dft", "energy_above_hull_meV_per_atom": 93, "magnetic_order": "antiferromagnetic"}, "notes_on_the_results": {"notes": ["Electrons: 28.6 mₑ at 17° from the normal to the bc plane, 32.4 along b and 54 at 17° from c, with a harmonic mean of 35.6. Their density-of-states mass, with all bands and valleys, is 16.3 mₑ. At the edge's own wavevector, the next band of its spin lies 0.05 eV higher. Among the states within 0.1 eV of the edge, that vertical distance falls to zero.", "The gap of these bands, 1.18 eV, is well under HSE06's, 2.02, so their edges may be other states than the real ones, or have other shapes.", "The magnetic cell is twice as large as the crystal's primitive cell. That folds the bands, so the next band can be the same one, brought from another wavevector.", "The remaining notes are on the crystal's structure and ground state.", "The ground state's moments on plutonium are the spins alone, without the orbital moments that spin–orbit coupling brings. The real moments on plutonium, and their order, may be quite different, or they may vanish."]}, "run_times": {"this_property": ["r²SCAN single point with band energies, 6 runs (24 atoms, 5×5×5 k-mesh, spin-polarised): from 22 s (bands at 1 k-point) to 4.1 min (bands at 279 k-points) on 16 vCPUs, summing to 13 min.", "BoltzTraP2, band interpolation and Boltzmann transport (24 atoms, 14 bands, 539 irreducible k-points): 6 s on 4 vCPUs (AMD EPYC).", "Together these used 3.6 vCPU-hours."]}}